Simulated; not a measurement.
{"formula": "Ni12GaSb3", "space_group": "P4/mmm", "property": "orbital make-up of the electronic states", "method": {"name": "r²SCAN, with Löwdin's projections of the states", "program": "our DFT code", "known_error": "In our tests on 61 crystals, our DFT code and VASP agreed within 0.05 eV on a centre and 1 point on a share nine times in ten, but another choice of orbitals often changes a share by 10 to 60% of itself, and typically moves a centre by 0.1 eV, or by 0.3 for an early metal's d and 0.7 for a metal's p."}, "notes": ["Our DFT code projects the states on free atoms' orbitals, made orthogonal by Löwdin's method, and our own script averages over energy, so counts and shares are approximate.", "A shell's centre is the mean energy of the middle 80% of its filled states, over all its element's atoms, and its marks are the means around their 10% and 90% points. Its count includes its share of the bonds, so a formally empty shell has one too.", "Energies are from the Fermi level, and states are counted down to −12 eV, or −17 for Ga 4s, Ga 4p, Sb 5s and Sb 5p. A shell may have gaps between its marks, so its centre is a mean and needn't be a level. Weight in a distant band can pull a mark far out, and the centre too.", "Densities of states are of both spins, and are converged to about 5%, except beside narrow peaks and in dips. Those at the Fermi level are averaged over about 0.1 eV, so beside a steep edge they take in its tail.", "The rest of the states lies in shells that aren't named, such as most elements' outer s, or in no orbital, as between the atoms. Most metals' empty p shells aren't projected on, so their neighbours' counts and shares take in part of that weight.", "These states are calculated without spin–orbit coupling, which would split Sb 5p."], "values": {"filled_shells": {"Ni 3d": {"electrons_per_atom": 8.9, "centre_eV": -2.04, "lower_mark_eV": -3.9, "upper_mark_eV": -0.8}, "Ga 4s": {"electrons_per_atom": 1.3, "centre_eV": -7.57, "lower_mark_eV": -9.6, "upper_mark_eV": -2.8}, "Ga 4p": {"electrons_per_atom": 2.5, "centre_eV": -4.33, "lower_mark_eV": -7.5, "upper_mark_eV": -2.0}, "Sb 5s": {"electrons_per_atom": 1.6, "centre_eV": -11.13, "lower_mark_eV": -12.8, "upper_mark_eV": -4.5}, "Sb 5p": {"electrons_per_atom": 3.5, "centre_eV": -5.58, "lower_mark_eV": -7.8, "upper_mark_eV": -2.7}}, "states_at_the_fermi_level_per_eV_per_atom": 0.54, "mean_states_per_eV_per_atom_in_ranges_from_the_fermi_level": {"−1.5 to 0 eV": 1.74, "−0.3 to 0 eV": 0.59, "0 to 0.3 eV": 0.76, "0 to 1.5 eV": 0.48}, "shares_at_the_fermi_level_percent": {"Ni 3d": 80, "Sb 5p": 14, "Ga 4p": 1, "the rest": 4}, "states_at_the_fermi_level_per_eV_per_atom_of_its_element": {"Ni 3d": 0.57, "Ga 4s": 0.012, "Ga 4p": 0.12, "Sb 5s": 0.014, "Sb 5p": 0.39}}, "structure": {"cell": {"a": 3.665, "c": 14.504}, "sites": [["Ni", "1a", 0, 0, 0], ["Ni", "1b", 0, 0, 0.5], ["Ni", "2g", 0, 0, 0.2472], ["Ni", "4i", 0, 0.5, 0.1175], ["Ni", "4i", 0, 0.5, 0.3726], ["Ga", "1c", 0.5, 0.5, 0], ["Sb", "1d", 0.5, 0.5, 0.5], ["Sb", "2h", 0.5, 0.5, 0.2423]], "relaxed_in": "r²SCAN", "starting_structure": "a calculated one from the Alexandria database"}, "ground_state": {"method": "r²SCAN", "program": "our DFT code", "energy_above_hull_meV_per_atom": 21, "magnetic_order": "none"}, "notes_on_the_results": {"notes": ["Within 1.5 eV of the Fermi level the density of states, per eV and atom and averaged over about 0.1 eV, is highest (3.77) at the lower end of that range. Within 1.5 eV of the Fermi level it is lowest (0.29) at the upper end of that range."]}, "run_times": {"this_property": ["Our DFT code, r²SCAN single point with density of states (16 atoms, 300 k-points, 1,620-point k-mesh for the density of states): 39 s on 16 vCPUs (AMD EPYC)."]}}